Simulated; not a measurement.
{"formula": "Zr6CuAl", "space_group": "I4/mmm", "property": "Bader charges", "method": {"name": "r²SCAN, with Bader's analysis of the density", "program": "our DFT code", "known_error": "In our tests on over 100 crystals, our DFT code's and VASP's mean charges of an element differed by 0.01 e in the median, and by about 0.3 e at most, in perchlorates, where our DFT code's match a calculation with all the electrons."}, "notes": ["Sites are numbered by element in the order of the structure's list, and are given only where an element's atoms differ by 0.05 e or more.", "A Bader charge is not an oxidation state: in a salt it's usually smaller, and in an alloy it also counts how the atoms share the space.", "Our own script averages the atoms' charges, and gives any maximum of the density on a bond between two like atoms of a non-metal or metalloid to those atoms.", "Electrons between the atoms, as in an electride, count as an atom's unless the density has a maximum there."], "values": {"mean_charges_e": {"Zr": 0.38, "Cu": -1.13, "Al": -1.12}, "charges_of_unlike_sites_e": {"Zr1": 0.28, "Zr2": 0.42}, "mean_basin_volumes_Å3": {"Zr": 21.0, "Cu": 19.9, "Al": 22.6}}, "structure": {"cell": {"a": 4.561, "c": 16.176}, "sites": [["Zr", "4e", 0, 0, 0.2496], ["Zr", "8g", 0, 0.5, 0.1123], ["Cu", "2a", 0, 0, 0], ["Al", "2b", 0, 0, 0.5]], "relaxed_in": "r²SCAN", "starting_structure": "a calculated one from the Alexandria database"}, "ground_state": {"method": "r²SCAN", "program": "our DFT code", "energy_above_hull_meV_per_atom": 91, "magnetic_order": "none"}, "run_times": {"this_property": ["Our DFT code, r²SCAN single point with Bader charges (8 atoms, 512 k-points): 21 s on 4 vCPUs (Intel Xeon)."]}}